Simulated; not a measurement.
{"step": "HCOOH* → CHOH* + O*", "covered_by": "(Cp)*, 3 in the cell, or 1.9 a nm²", "abbreviations": {"Cp": "cyclopentadienyl, C5H5"}, "face": "Rh(111)", "about": "Part of a network of reactions for the thermal atomic layer deposition of Rh on itself. The slab was cut from the crystal at rev-vdW-DF2's lattice (a = 3.811 Å), and is 6.6 Å thick, with its lowest 50% of atoms held. In rev-vdW-DF2's tests of this slab with Cl, CO and an adatom, a finer k-mesh than the energies' moved an energy of adsorption by up to 0.01 eV (0.6%), a wider cell (where the site was the same) by 0.04 eV (2.1%), and more held layers by 0.06 eV (3.0%), where the percentages are of those energies' mean size. The clean slab has no moment in rev-vdW-DF2, but r²SCAN+rVV10 has a magnetic state that is 3 meV an atom lower, which isn't used.", "method": "Plane-wave PAW DFT in our DFT code. rev-vdW-DF2 made the structures and vibrations, from starts that learned potentials proposed, and r²SCAN+rVV10, optB88-vdW and RPBE are single points on those structures. optB88-vdW is close kin to rev-vdW-DF2, so their agreement shows little. RPBE has no dispersion, so it binds large fragments too weakly, to the slab and to each other. A star marks what is adsorbed. Energies are electronic, with no zero-point energy unless they say so. PET-MAD ran with D3 dispersion. The slab is Rh100, with its lowest 50 atoms held, in a cell of 1.57 nm² by 22.5 Å, with a dipole correction. Its k-mesh is 2×2 shifted for structures and 3×3 for energies, which are extrapolated from a Gaussian smearing of 0.2 eV. Each energy had a search for lower electronic states. rev-vdW-DF2's also tested for a magnet, and the other methods have spin only where it found one. In a bond or a structure the slab's atoms are marked (s) and the layer's (l), and z is from the slab's highest atom under the layer alone. Atoms count as bonded within 1.22 times the sum of their covalent radii plus 0.1 Å, and hollows of different stacking aren't told apart. Wavenumbers are with the slab held still, so by the reduced mass the stretch of a bond to one of its atoms is too low, by up to about half where that atom is much the lighter. The layer is held still too, so the stretch of a heavy atom's bond to one of its light atoms can be several times too low. The layer's copies are spectators, and whatever the equation names is added to them. Every structure has that same count, which stay whole on the slab but are arranged anew, and its energy is taken against the layer alone, as its own search arranged it, which needn't be the lowest way. What is added can squeeze the spectators into the rest of a small cell, which can cost more than on a wide face at this coverage. Only a metal atom that is added, bare or in a complex, may bond to spectators, and not if one of its ligands is their like. Any other bond to one counts as another species, and so as another step. Whether such a layer would form, or last at a process's temperature, isn't tested here. Each reactant and product is at its lowest found, in a cell of its own with the whole layer.", "the_layer_alone_in_rev-vdW-DF2": {"copies_by_their_bonds": {"C to 1 Rh (×5)": 3}}, "search": "The learned potential PET-MAD began 18 scans and 40 guesses with the bonds half made, tried tops in 80 further arrangements of the spectators, and refined the lowest. DFT tried 3 of its lowest paths, and a lower one may exist. Moves between sites, of the spectators too, are taken to be faster than the step.", "known_errors": ["Against 15 barriers of small molecules on Ru, Rh, Ir and NiAl, derived from measurements (three are those of functionals that match molecular beams, one of them RPBE), the mean absolute error was 0.41 eV (46% of the mean size) in rev-vdW-DF2, 0.50 (55%) in r²SCAN+rVV10, 0.35 (39%) in optB88-vdW and 0.16 (18%) in RPBE. On average rev-vdW-DF2 put the 7 from the gas 0.56 eV (77%) too low, the 5 splittings on the surface 0.29 eV (31%) too low and the 3 recombinations 0.28 eV (22%) too high. In rev-vdW-DF2, 29 differences between them of over 0.2 eV (0.87 on average) were 58% off, and 86% had the right sign. So rev-vdW-DF2 missed our pass mark (0.2 eV and 25%, with differences under 50% off and 85% right in sign). RPBE met it. Trends between faces are barely tested. No measured case had a halogen, a precursor or a large ligand, or was on Mo or a silicide.", "That check is of clean faces. Among spectators only two values were checked, water's binding among O on Ru and CO's barrier to burning among O on Rh (with 0.44 of a layer, against the measured 0.5), and the mean absolute error was 0.18 eV (20% of the mean size) in rev-vdW-DF2, 0.33 (37%) in r²SCAN+rVV10, 0.18 (21%) in optB88-vdW and 0.27 (30%) in RPBE. These are too few for a pass.", "A lower arrangement may exist. A fragment that is no step's reactant has seldom had such a start.", "Of 161 random states and tops on covered faces, a search twice as long from another seed found one lower by over 0.1 eV for 29 (18%), by 1.12 eV at most, and only a higher one for 25. It found one for 1 of the 2 that had none.", "In 14 random cases with no spin in the narrower cells, VASP's r²SCAN+rVV10 gave the saddles' heights over their two ends within 0.008 eV of this program's on average (1.0% of their mean size), and 0.04 eV at worst."], "outcome": "The top is a saddle that was converged on DFT's forces, with a negative curvature along its mode. DFT relaxations from its two sides gave the structures before and after it. Those could stop at 0.05 eV/Å, so either may be a shelf and no true minimum.", "top_above_the_reactants_eV": {"covered": {"rev-vdW-DF2": 0.89, "r²SCAN+rVV10": 0.9, "optB88-vdW": 0.9, "RPBE": 1.19, "range": "0.30 eV, 31% of their mean size (0.01 eV without RPBE)"}, "clean": {"rev-vdW-DF2": 1.03, "r²SCAN+rVV10": 1.04, "optB88-vdW": 1.04, "RPBE": 1.3}}, "top_above_the_free_molecule_eV": {"covered": {"rev-vdW-DF2": 0.23, "r²SCAN+rVV10": 0.06, "optB88-vdW": 0.18, "RPBE": 1.27, "range": "1.21 eV, 278% of their mean size (0.17 eV without RPBE)", "signs": "agree"}, "clean": {"rev-vdW-DF2": 0.29, "r²SCAN+rVV10": 0.11, "optB88-vdW": 0.27, "RPBE": 1.21}}, "top_above_the_products_eV": {"covered": {"rev-vdW-DF2": 0.77, "r²SCAN+rVV10": 0.86, "optB88-vdW": 0.74, "RPBE": 0.7, "range": "0.16 eV, 21% of their mean size (0.12 eV without RPBE)"}, "clean": {"rev-vdW-DF2": 0.84, "r²SCAN+rVV10": 0.92, "optB88-vdW": 0.81, "RPBE": 0.82}}, "reaction_energy_eV": {"covered": {"rev-vdW-DF2": 0.12, "r²SCAN+rVV10": 0.05, "optB88-vdW": 0.17, "RPBE": 0.49, "range": "0.44 eV, 212% of their mean size (0.12 eV without RPBE)", "signs": "agree"}, "clean": {"rev-vdW-DF2": 0.19, "r²SCAN+rVV10": 0.12, "optB88-vdW": 0.23, "RPBE": 0.47}}, "rise_of_the_top_from_the_clean_face_eV": {"rev-vdW-DF2": -0.06, "r²SCAN+rVV10": -0.05, "optB88-vdW": -0.09, "RPBE": 0.06, "range": "0.15 eV, of values near zero (0.04 eV without RPBE)", "signs": "differ, but only by RPBE's"}, "rates": {"about": "By transition-state theory, at kT/h over the highest in free energy of the top and the two sides, with no tunnelling, diffusion or count of equivalent paths. Where two fragments meet, a constant is per site, and is to be multiplied by both coverages. The adsorbate's atoms vibrate harmonically on a rigid slab, with imaginary modes and those under 50 cm⁻¹ raised to that, which understates the entropy of what is loosely bound. They leave out the layer's own vibrations and the entropy of its arrangements.", "°C": [200, 300, 400], "forward": {"rev-vdW-DF2_zero_point_change_to_the_top_eV": -0.03, "rev-vdW-DF2_prefactor_over_the_top_at_300_°C_per_s": "8.6e+11", "log10_rate_constant_per_s": {"rev-vdW-DF2": [2.8, 4.4, 5.5], "r²SCAN+rVV10": [2.6, 4.3, 5.4], "optB88-vdW": [2.6, 4.3, 5.4], "RPBE": [-0.5, 1.7, 3.3], "range": [3.3, 2.7, 2.2], "range_without_RPBE": [0.2, 0.1, 0.1]}}, "backward": {"rev-vdW-DF2_zero_point_change_to_the_top_eV": 0.01, "rev-vdW-DF2_prefactor_over_the_top_at_300_°C_per_s": "7.1e+12", "log10_rate_constant_per_s": {"rev-vdW-DF2": [4.5, 6.0, 7.0], "r²SCAN+rVV10": [3.6, 5.2, 6.4], "optB88-vdW": [4.9, 6.3, 7.3], "RPBE": [5.2, 6.6, 7.5], "range": [1.6, 1.4, 1.1], "range_without_RPBE": [1.3, 1.1, 0.9]}}, "from_the_gas": {"about": "Of an ideal gas that is trapped at every collision, and then either leaves or takes this step, on 15 sites a nm². It assumes a free way to where the path begins, which may be a ready hole in the layer, so the real chance may be orders of magnitude lower.", "collisions_per_site_and_s_at_10_Pa": [12000.0, 11000.0, 10000.0], "log10_chance_per_collision_if_the_way_in_is_free": {"rev-vdW-DF2": [-6.9, -6.4, -6.1], "r²SCAN+rVV10": [-5.1, -4.9, -4.8], "optB88-vdW": [-6.4, -6.0, -5.7], "RPBE": [-17.9, -15.5, -13.8], "range": [12.8, 10.6, 9.0], "range_without_RPBE": [1.8, 1.5, 1.3]}}}, "in_rev-vdW-DF2": {"apart": {"HCOOH*": "O to 1 Rh", "CHOH*": "C to 2 Rh", "O*": "O to 3 Rh"}, "along_the_path": {"before": {"eV_against_the_top_on_the_structures_mesh": -0.69, "parting_O1–C2_Å": 1.38, "bonded": "O to 2 Rh; C to 1 Rh"}, "top": {"eV_against_the_top_on_the_structures_mesh": 0.0, "parting_O1–C2_Å": 2.04, "bonded": "O to 2 Rh; C to 1 Rh"}, "after": {"eV_against_the_top_on_the_structures_mesh": -0.69, "parting_O1–C2_Å": 3.2, "bonded": "O to 3 Rh; C to 1 Rh"}}, "at_the_top": {"bonds_to_the_slab_Å": {"O1–Rh(s)": [2.01, 2.01], "C2–Rh(s)": [1.95]}, "own_bonds_Å": {"C2–H3": 1.1, "C2–O4": 1.33, "O4–H5": 1.0}, "bader_charge_e": -0.63, "bader_charges_e": {"O1": -0.77, "C2": 0.63, "H3": 0.07, "O4": -1.09, "H5": 0.53}, "work_function_eV": {"the_layer_alone": 4.02, "with_it": 4.12}, "wavenumbers_cm-1": "367i 93 122 248 290 361 466 534 587 916 1147 1207 1351 3002 3170", "to_the_nearest_spectators_Å": ["O1–H(l) 2.58", "H5–H(l) 3.07", "O1–H(l) 3.40"], "structure_Å": "O1 0.00 0.00 1.37; C2 -1.73 -0.98 1.87; H3 -1.13 -1.70 2.45; O4 -2.37 -0.15 2.68; H5 -2.94 0.44 2.11; Rh(s) -0.82 1.07 -0.11; Rh(s) 0.52 -1.24 -0.13; Rh(s) -2.19 -1.26 0.00; H(l) 1.12 2.11 2.33; H(l) -5.49 2.12 2.38; H(l) 3.23 0.07 2.42"}}, "notes": ["Some of the clean face's values are from a cell of another width."], "doubts": ["The barrier to getting through the layer from the gas has no estimate here, and may be what limits this step.", "Some of these results are doubtful; see the notes after them."], "notes_on_the_results": {"doubts": ["In rev-vdW-DF2 1 of 4 starts of HCOOH* didn't stay as they were. The lowest of those became COOH* + H*, 0.52 eV below the given state, which may be short-lived.", "In rev-vdW-DF2 1 of 5 starts of HCOOH* on the clean face didn't stay as they were. The lowest of those became COOH* + H*, 0.43 eV below the given state, which may be short-lived."]}, "run_times": ["a search for a fragment's layers with the learned potential PET-MAD (160 atoms): 1,438 s on 16 vCPUs (AMD EPYC).", "anneals by molecular dynamics, and relaxations with a learned potential, and not DFT (130 atoms): 100 s on one shared H100.", "relaxations with a learned potential, and not DFT (130 atoms): 1 s on one shared H100.", "rev-vdW-DF2 relaxation of a slab in our DFT code, 4 runs (130 atoms): 118 to 147 s each on 16 vCPUs (AMD EPYC).", "rev-vdW-DF2 single point on a slab in our DFT code, with a search for lower electronic states, 4 runs (130 to 135 atoms): 82 to 1,770 s each on 16 vCPUs (AMD EPYC, Intel Xeon).", "a search for a fragment's poses with the learned potential PET-MAD (105 atoms): 525 s on 16 vCPUs (AMD EPYC).", "a search for a step's saddles with the learned potential PET-MAD, 2 runs (105 to 135 atoms): 1,933 to 2,242 s each on 16 vCPUs (AMD EPYC, Intel Xeon).", "a search for a fragment's poses among spectators with the learned potential PET-MAD (135 atoms): 413 s on 16 vCPUs (AMD EPYC).", "rev-vdW-DF2 search for a saddle and its ends in our DFT code, with the learned potential PET-MAD choosing the steps (135 atoms): 1,678 s on 16 vCPUs (AMD EPYC).", "r²SCAN+rVV10 single point on a slab in our DFT code, with a search for lower electronic states, 2 runs (130 to 135 atoms): 381 to 442 s each on 16 vCPUs (AMD EPYC).", "optB88-vdW single point on a slab in our DFT code, with a search for lower electronic states, 2 runs (130 to 135 atoms): 140 to 143 s each on 16 vCPUs (AMD EPYC, Intel Xeon).", "RPBE single point on a slab in our DFT code, with a search for lower electronic states, 2 runs (130 to 135 atoms): 73 to 123 s each on 16 vCPUs (AMD EPYC).", "rev-vdW-DF2 force constants of an adsorbate by finite differences in our DFT code (135 atoms): 972 s on 16 vCPUs (AMD EPYC)."]}